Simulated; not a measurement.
{"formula": "NaCaSiO3(OH)", "space_group": "P2_1", "property": "point defect", "of": {"defect": "Co on Ca's site"}, "method": {"name": "r²SCAN supercell at one k-point, searched from several starting structures in PBEsol, corrected for its size, and set against HSE06's band edges", "program": "VASP 6.6.1, with our DFT code for the band edges and the permittivity, and pydefect 0.10.1 for the correction", "known_error": "Twenty-nine levels of Ti to Cu, nearly all in tetrahedral semiconductors, were 0.2 eV from measured ones on average, but both in gaps of over 3.5 eV were 0.8 too high; formation energies were 0.5 eV off for Schottky and Frenkel pairs, nearly all in halides, and a like calculation of neutral oxygen vacancies was 0.8 eV off."}, "notes": ["Charges from +3 to −3 were calculated, in a supercell of 96 atoms whose images lie 9.8 Å apart. There, at one mean-value k-point, away from Γ, VASP relaxed 44 defect structures with PBEsol, and then, with r²SCAN, the best at each charge that the defect held. A relaxation stops, often at its first step in the second functional, once it is predicted to gain under 4 meV more in the first or 8 meV in the second, and that gain is counted. One that runs out of steps may have up to 50 meV left. The size correction (after Kumagai and Oba) uses a static permittivity of 6.8 to 12.1 by axis.", "Only the nearest neighbours are listed, so longer bonds may be left out.", "The remaining notes are on the crystal's structure and ground state.", "The gap in r²SCAN is typically 20 to 30% too narrow, by our tests."], "caution": "Some of these results are doubtful; see the notes after them.", "structure": {"cell": {"a": 5.4, "b": 7.033, "c": 5.453, "beta": 116.46}, "sites": [["Na", "2a", 0.1376, 0, 0.2572], ["Ca", "2a", 0.504, 0.2516, -0.007], ["H", "2a", 0.4603, 0.268, 0.4639], ["Si", "2a", 0.1566, 0.5116, 0.3737], ["O", "2a", 0.1755, 0.0024, 0.802], ["O", "2a", 0.2651, 0.5047, 0.7032], ["O", "2a", 0.2885, 0.6928, 0.2884], ["O", "2a", 0.2888, 0.315, 0.2948]], "relaxed_in": "r²SCAN", "starting_structure": "a measured one from the Crystallography Open Database"}, "values": {"stable_charges": null, "transition_levels": null, "formation_energy_with_fermi_level_at_valence_band_top_eV": null, "formation_energy_with_fermi_level_in_mid_gap_eV": null}, "ground_state": {"method": "r²SCAN", "program": "our DFT code", "energy_above_hull_meV_per_atom": 0, "magnetic_order": "none"}, "notes_on_the_results": {"notes": ["The band edges are HSE06's, by our DFT code, 6.3 eV apart. Aligned by the mean electrostatic potential, HSE06's valence-band top lies 0.78 eV below r²SCAN's, and its conduction-band bottom 0.26 eV above r²SCAN's, whose gap is 5.25 eV with the supercell's settings. Unless it is said below, a deep level stays put while those edges move, so its depth changes by that edge's shift.", "The defect's levels aren't settled, since at a charge of −3 a run didn't finish or didn't settle.", "The study goes on without counting those runs of the defect, so none of the numbers below is settled. As the Fermi level rises through the gap, the defect's charge goes from +2 to +1, then 0, then −2, then −3. (+2/+1) lies 0.29 eV above the valence-band top and 6.00 eV below the conduction-band bottom. (+1/0) lies 1.61 eV above the valence-band top and 4.68 eV below the conduction-band bottom. (0/−2) lies 5.13 eV above the valence-band top and 1.17 eV below the conduction-band bottom. It takes more than one electron at once, but there the charge −1 lies 0.08 eV higher, so near that a negative U isn't shown. (−2/−3) lies 5.98 eV above the valence-band top and 0.31 eV below the conduction-band bottom.", "At a charge of +1, with four unpaired electrons and 80% of the atoms' spin on one Co, it has 6 O at 1.97 to 2.30 Å and 2 H at 2.62 to 2.70 Å, where Ca had 6 O at 2.31 to 2.44 Å and 2 H at 2.68 to 2.79 Å. At a charge of 0, with three unpaired electrons and 93% of the atoms' spin on one Co, it has 6 O at 2.12 to 2.34 Å and 2 H at 2.61 to 2.69 Å, where Ca had 6 O at 2.31 to 2.44 Å and 2 H at 2.68 to 2.79 Å. At a charge of +2, with five unpaired electrons and 66% of the atoms' spin on one Co, it has 6 O at 1.91 to 2.57 Å and 2 H at 2.63 to 2.74 Å, where Ca had 6 O at 2.31 to 2.44 Å and 2 H at 2.68 to 2.79 Å, and lies 0.3 Å off the site. At a charge of −2, with one unpaired electron and 93% of the atoms' spin on one Co, it has 1 H at 1.46 Å and 3 O at 1.89 to 2.12 Å, where Ca had 6 O at 2.31 to 2.44 Å and 2 H at 2.68 to 2.79 Å (of which 1 H is now 3.19 Å away and 3 O are now 3.24 to 3.45 Å away), and lies 1.1 Å off the site, and one H atom has moved 1.5 Å towards the defect's site. At a charge of −3, with two unpaired electrons and 93% of the atoms' spin on one Co, it has 1 H at 1.57 Å and 3 O at 2.08 to 2.18 Å, where Ca had 6 O at 2.31 to 2.44 Å and 2 H at 2.68 to 2.79 Å (of which 1 H is now 3.09 Å away and 3 O are now 3.18 to 3.59 Å away), and lies 1.0 Å off the site, and one H atom has moved 1.7 Å towards the defect's site.", "Formation energy, not settled: 1.09 eV with the Fermi level in mid-gap (−0.82 eV at the valence-band top and −1.56 eV at the conduction-band bottom), under the conditions of growth that favour the defect most, with chemical potentials, counted from the elements at 0 K, of −0.84 eV for Co and −5.29 eV for Ca, in equilibrium with H₂ gas at 1000 K and 1 bar, solid Na₂SiO₃ from the Materials Project, solid Na₃SiO₃(OH)·5H₂O from the Materials Project, solid Co₃O₄ from the Materials Project and solid NaCa₂Si₃O₈(OH) from the Materials Project. Where the energy is below zero, the defect would form until it had moved the Fermi level.", "At a charge of +1 the defect can capture an electron from the conduction-band bottom, which frees 4.68 eV. Its luminescence isn't settled, since its levels aren't, so these numbers are only for information. The atoms then move, by 2.1 amu^½ Å in mass-weighted distance, and give 1.18 eV to phonons, so the emission peaks at 3.50 eV. Of that relaxation, 0.50 eV is the correction for the cell's size, mostly for the ions' polarisation beyond it. The motion and its forces are only those within the cell. By the forces that set off that motion, the phonons' mean energy is 92 meV, and so the Huang–Rhys factor is 13. That makes the band 0.78 eV wide at half its height in the cold, and 0.80 eV at 300 K. The two states' parabolas cross 2.6 eV up, which is the classical barrier to capture without light. Any error in HSE06's gap passes into these energies.", "At a charge of +2 and −3 at least one starting structure didn't settle, or rearranged the whole cell, and is left out. Where Co has a partly filled d or f shell, its levels are less sure, since r²SCAN misplaces such a shell. That near the valence-band top, and at so high a charge, (+2/+1) may not lie in the gap at all, given the error of the correction for the cell's size."]}, "run_times": {"this_property": ["Our DFT code, r²SCAN single point (16 atoms, 48 k-points): 11 s on 4 vCPUs (Intel Xeon Platinum 8488C).", "Our DFT code, HSE06 single point with band energies (16 atoms, 32 k-points, bands at 1 k-point): 38 s on 16 vCPUs (AMD EPYC).", "Our DFT code, r²SCAN single point with band energies (16 atoms, 96 k-points, bands at 4 k-points): 22 s on 4 vCPUs (AMD EPYC).", "Our DFT code, r²SCAN DFPT Γ-point phonons, permittivity and Born charges with their ground state (16 atoms, 48 k-points, further k-points of its own for the field's response): 29 s on 16 vCPUs (AMD EPYC).", "pydefect, finite-size charge corrections, 48 runs: 2 to 6 s each on 4 vCPUs, summing to 2.0 min.", "Its runs, timed or not, include those on the perfect crystal, and any on an element, but not those behind its hull of competing phases."]}}